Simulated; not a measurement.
{"formula": "Sr3ZnPtO6", "space_group": "R-3c", "property": "Seebeck coefficient against doping and temperature", "of": {"carriers": "electrons"}, "method": {"name": "Boltzmann equation at a constant relaxation time, on HSE06's bands with spin–orbit coupling, as our own script fitted them to its levels and r²SCAN's", "program": "The DFT code and BoltzTraP2 26.3.1"}, "notes": ["BoltzTraP2 interpolated the bands from 104 k-points that symmetry leaves distinct, and misses further points near the edges by about 1 meV.", "Each mass is that of one parabolic band with as many electrons and the same conductivity or Seebeck coefficient.", "The values without an axis are for grains of all orientations side by side.", "While one sign of carrier conducts, the coefficient depends on how the relaxation time changes with energy, and not on its length. The second set of values has scattering in proportion to the density of states, which in doped crystals missed measurements by more, nearly always falling short, and sometimes had the wrong sign.", "Doping only moves the Fermi level in the static crystal's bands, which is crude at 10²¹ per cm³. Phonon drag and polarons are left out, and whether the crystal can be so doped or so heated isn't calculated.", "The remaining notes are on the crystal's structure and ground state.", "In our tests on compounds of Rh, Ir, Pd, Pt or Au with oxygen or a halogen, the gap in r²SCAN was typically 30 to 50% narrower than HSE06's, which may itself be too wide."], "caution": "Some of these results are doubtful; see the notes after them.", "structure": {"cell": {"a": 9.602, "c": 11.245}, "sites": [["Sr", "18e", 0.3644, 0, 0.25], ["Zn", "6a", 0, 0, 0.25], ["Pt", "6b", 0, 0, 0], ["O", "36f", 0.0202, 0.1727, 0.3861]], "relaxed_in": "r²SCAN", "starting_structure": "a measured one from the Crystallography Open Database"}, "values": {"net_doping_per_cm3": [1e+18, 1e+19, 1e+20, 1e+21], "seebeck_coefficient_microvolt_per_K": {"300 K": [-642, -449, -287, -179], "600 K": [-834, -636, -440, -255], "900 K": [-880, -682, -484, -288]}, "seebeck_coefficient_with_scattering_by_density_of_states_microvolt_per_K": {"300 K": [-451, -256, -78, 45], "600 K": [-640, -442, -247, -77], "900 K": [-754, -556, -361, -190]}, "seebeck_coefficient_by_axis_microvolt_per_K": {"a": {"300 K": [-657, -464, -305, -193], "600 K": [-843, -644, -448, -260], "900 K": [-883, -685, -487, -290]}, "c": {"300 K": [-627, -433, -269, -162], "600 K": [-824, -626, -430, -248], "900 K": [-876, -678, -480, -285]}}, "conductivity_over_relaxation_time_1e18_per_ohm_m_s": {"300 K": [0.0083, 0.081, 0.68, 4.4], "600 K": [0.0038, 0.038, 0.38, 3.5], "900 K": [0.0031, 0.031, 0.31, 3.0]}, "conductivity_over_relaxation_time_by_axis_1e18_per_ohm_m_s": {"a": {"300 K": [0.0062, 0.06, 0.51, 3.6], "600 K": [0.0032, 0.032, 0.31, 2.9], "900 K": [0.0027, 0.027, 0.27, 2.6]}, "c": {"300 K": [0.013, 0.12, 1.0, 5.9], "600 K": [0.0051, 0.051, 0.5, 4.5], "900 K": [0.004, 0.04, 0.4, 3.9]}}, "fermi_level_above_the_conduction_band_bottom_eV": {"300 K": [-0.11, -0.05, 0.01, 0.08], "600 K": [-0.34, -0.22, -0.1, 0.02], "900 K": [-0.58, -0.41, -0.23, -0.04]}, "conductivity_mass_in_electron_masses": {"300 K": [3.4, 3.5, 4.2, 6.4], "600 K": [7.3, 7.4, 7.5, 8.1], "900 K": [9.0, 9.0, 9.1, 9.4]}, "seebeck_mass_in_electron_masses": {"300 K": [3.2, 3.3, 4.3, 8.0], "600 K": [7.0, 7.0, 7.1, 7.6], "900 K": [6.7, 6.7, 6.7, 6.6]}, "highest_power_factor_over_relaxation_time_1e10_W_per_m_K2_s": {"300 K": 14, "600 K": 22, "900 K": 25}, "doping_at_that_power_factor_per_cm3": {"300 K": 1e+21, "600 K": 1e+21, "900 K": 1e+21}, "seebeck_coefficient_at_that_power_factor_microvolt_per_K": {"300 K": -179, "600 K": -255, "900 K": -288}, "gap_of_these_bands_eV": 4.28}, "ground_state": {"method": "r²SCAN", "program": "dft", "energy_above_hull_meV_per_atom": 0, "magnetic_order": "none"}, "notes_on_the_results": {"notes": ["The bands are r²SCAN's, corrected by a fit to HSE06's own levels at 48 k-points. Near the edges the fit misses a point that is left out of it by about 16 meV, on average.", "The bands have a gap of 4.28 eV, against a gap of 3.02 eV in r²SCAN with spin–orbit coupling.", "Within 0.3 eV of their bottom, the conduction bands have minima at Γ (one valley), at Γ (one valley, 0.08 eV higher), at Γ (one valley, 0.14 eV higher), at Γ (one valley, 0.18 eV higher) and further off at other points. Valleys with a barrier of under 15 meV between them count as one.", "The highest power factor is sought among the dopings of 10¹⁷ to 10²¹ per cm³ that give the coefficient the carriers' own sign, and leave the Fermi level within 0.5 eV of the gap. At 300, 600 and 900 K it is still rising at one of those limits."], "on_the_method": {"known_error": "In our only tests with gaps over 1 eV in r²SCAN, on three oxides and TiCoSb, whose gaps reach 2.2 eV, it fell short of all 14 measured coefficients, typically by a third."}}, "run_times": {"this_property": ["r²SCAN+SOC single point with band energies, 6 runs (22 atoms, 32 k-points): from 13 s (bands at 3 k-points) to 51 s (bands at 56 k-points) on 16 vCPUs (AMD EPYC), summing to 3.0 min.", "Gaussian-process model of a hybrid's correction to the bands, 4 runs: 1 to 2 s each on 4 vCPUs (AMD EPYC), summing to 7 s.", "HSE06+SOC single point with band energies, 7 runs (22 atoms, 3×3×3 k-mesh, bands at 6 k-points, light settings): 1.8 to 2.0 min each on 32 vCPUs (AMD EPYC), summing to 13 min.", "BoltzTraP2, band interpolation and Boltzmann transport (22 atoms, 13 bands, 104 irreducible k-points): 3 s on 4 vCPUs (AMD EPYC).", "BoltzTraP2, band interpolation and search for valleys (22 atoms, 13 bands, 104 irreducible k-points): 2 s on 4 vCPUs (AMD EPYC).", "Together these used 8.0 vCPU-hours."]}}